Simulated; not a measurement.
{"formula": "V2WCr", "space_group": "F-43m", "property": "Bader charges", "method": {"name": "r²SCAN, with Bader's analysis of the density", "program": "our DFT code", "known_error": "In our tests on over 100 crystals, our DFT code's and VASP's mean charges of an element differed by 0.01 e in the median, and by about 0.3 e at most, in perchlorates, where our DFT code's match a calculation with all the electrons."}, "notes": ["Sites are numbered by element in the order of the structure's list, and are given only where an element's atoms differ by 0.05 e or more.", "A Bader charge is not an oxidation state: in a salt it's usually smaller, and in an alloy it also counts how the atoms share the space.", "Our own script averages the atoms' charges, and gives any maximum of the density on a bond between two like atoms of a non-metal or metalloid to those atoms.", "Electrons between the atoms, as in an electride, count as an atom's unless the density has a maximum there.", "The values leave out spin–orbit coupling.", "The remaining notes are on the crystal's structure and ground state.", "r²SCAN puts the magnetic metals Cr, Fe and Co too low in energy beside many of their compounds, so one that has been made can seem unstable, most of all where that element is among its competing phases."], "values": {"mean_charges_e": {"V": 0.57, "W": -1.03, "Cr": -0.1}, "charges_of_unlike_sites_e": {"V1": 0.62, "V2": 0.51}, "mean_basin_volumes_Å3": {"V": 10.9, "W": 19.4, "Cr": 12.3}}, "structure": {"cell": {"a": 5.979}, "sites": [["V", "4a", 0, 0, 0], ["V", "4c", 0.25, 0.25, 0.25], ["W", "4b", 0.5, 0.5, 0.5], ["Cr", "4d", 0.75, 0.75, 0.75]], "relaxed_in": "r²SCAN", "starting_structure": "a calculated one from the Open Quantum Materials Database"}, "ground_state": {"method": "r²SCAN", "program": "our DFT code", "energy_above_hull_meV_per_atom": 58, "magnetic_order": "none"}, "run_times": {"this_property": ["Our DFT code, r²SCAN single point with Bader charges (4 atoms, 16×16×16 k-mesh): 23 s on 4 vCPUs (Intel Xeon)."]}}